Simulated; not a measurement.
{"formula": "CuMg3Sn2S8", "space_group": "Imm2", "property": "plasma frequency and Fermi velocity", "method": {"name": "r²SCAN", "program": "The DFT code and BoltzTraP2 26.3.1", "known_error": "In our tests on 28 metals, its plasma frequencies missed the measured ones by 13% in the median and were mostly too high, most of all in the magnets Fe and FeSn, at 1.7 and 2.6 times the measured."}, "notes": ["BoltzTraP2 interpolated the bands from 125 irreducible k-points. The sums over the Fermi surface are at 300 K, without spin–orbit coupling. The plasma frequency is Drude's, unscreened. All electrons are taken to have one mean free path λ, which isn't calculated. Correlations that make electrons heavier are left out.", "These are the figures of the magnetic order that is given, and can change much with that order.", "The remaining notes are on the crystal's structure and ground state.", "r²SCAN can give a metal moments that are too large, or that the real one lacks, and can choose the wrong order."], "structure": {"cell": {"a": 7.375, "b": 7.531, "c": 10.474}, "sites": [["Cu", "2a", 0, 0, 0], ["Mg", "2b", 0, 0.5, 0.2823], ["Mg", "4c", 0.2503, 0, 0.3897], ["Sn", "4d", 0, 0.2502, 0.6402], ["S", "4c", 0.24, 0, 0.6346], ["S", "4c", 0.2524, 0, 0.1409], ["S", "4d", 0, 0.23, 0.4017], ["S", "4d", 0, 0.2585, 0.8821]], "relaxed_in": "r²SCAN", "starting_structure": "a calculated one from the Materials Project"}, "values": {"plasma_frequency_eV": 1.21, "rms_fermi_velocity_1e5_m_per_s": 1.82, "resistivity_times_mean_free_path_1e-16_ohm_m2": 65.7, "lowest_plasma_frequency_eV": 1.16, "highest_plasma_frequency_eV": 1.26, "resistivity_times_mean_free_path_along_best_axis_1e-16_ohm_m2": 60.9, "resistivity_times_mean_free_path_along_worst_axis_1e-16_ohm_m2": 69.2, "spin_polarisation_of_current_percent": -96}, "ground_state": {"method": "r²SCAN", "program": "dft", "energy_above_hull_meV_per_atom": 64, "magnetic_order": "ferromagnetic"}, "notes_on_the_results": {"notes": ["The plasma frequency is 1.26 eV along b, 1.22 along c and 1.16 along a, with a root mean square of 1.21.", "The resistivity times λ is 60.9 × 10⁻¹⁶ Ω m² along b, 67.6 along a and 69.2 along c, with a harmonic mean of 65.7.", "The mean plasma frequency is 0.17 eV for the majority spin and 1.20 eV for the minority spin, which add in squares. In these sums the two spins have 0.01 and 0.34 states per eV and atom, with root-mean-square velocities of 1.22 and 1.84 × 10⁵ m/s. With one relaxation time, the current's spin polarisation is 96%, in favour of the minority spin.", "The remaining notes are on the crystal's structure and ground state.", "The ground state's Fermi level lies about 0.3 eV below a gap of about 0.6 eV, with 1 hole between them for every 14 atoms."]}, "run_times": {"this_property": ["r²SCAN single point with band energies, 3 runs (14 atoms, 384 k-points, spin-polarised): from 53 s (bands at 54 k-points) to 74 s (bands at 125 k-points) on 16 vCPUs (AMD EPYC), summing to 3.3 min.", "BoltzTraP2, band interpolation and Boltzmann transport, 2 runs (14 atoms, 9 bands): 3 s (54 irreducible k-points) and 3 s (125 irreducible k-points) on 4 vCPUs (AMD EPYC).", "Together these used 53 vCPU-minutes."]}}